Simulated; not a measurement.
{"formula": "Fe6Ni5Pt", "space_group": "Cmmm", "property": "Bader charges", "method": {"name": "r²SCAN, with Bader's analysis of the density", "program": "our DFT code", "known_error": "In our tests on over 100 crystals, our DFT code's and VASP's mean charges of an element differed by 0.01 e in the median, and by about 0.3 e at most, in perchlorates, where our DFT code's match a calculation with all the electrons."}, "notes": ["Sites are numbered by element in the order of the structure's list, and are given only where an element's atoms differ by 0.05 e or more.", "A Bader charge is not an oxidation state: in a salt it's usually smaller, and in an alloy it also counts how the atoms share the space.", "Our own script averages the atoms' charges, and gives any maximum of the density on a bond between two like atoms of a non-metal or metalloid to those atoms.", "Electrons between the atoms, as in an electride, count as an atom's unless the density has a maximum there.", "The values leave out spin–orbit coupling.", "The remaining notes are on the crystal's structure and ground state.", "r²SCAN puts the magnetic metals Cr, Fe and Co too low in energy beside many of their compounds, so one that has been made can seem unstable, most of all where that element is among its competing phases.", "r²SCAN can give a metal moments that are too large, or that the real one lacks, and can choose the wrong order."], "values": {"mean_charges_e": {"Fe": 0.4, "Ni": -0.26, "Pt": -1.08}, "charges_of_unlike_sites_e": {"Fe1": 0.45, "Fe2": 0.38, "Ni1": -0.33, "Ni2": -0.33, "Ni3": -0.16}, "mean_basin_volumes_Å3": {"Fe": 10.6, "Ni": 11.7, "Pt": 17.8}}, "structure": {"cell": {"a": 3.6, "b": 10.798, "c": 7.189}, "sites": [["Fe", "4k", 0, 0, 0.2392], ["Fe", "8n", 0, 0.3304, 0.2445], ["Ni", "2b", 0.5, 0, 0], ["Ni", "4i", 0, 0.1669, 0], ["Ni", "4j", 0, 0.171, 0.5], ["Pt", "2c", 0.5, 0, 0.5]], "relaxed_in": "r²SCAN", "starting_structure": "a calculated one from the Alexandria database"}, "ground_state": {"method": "r²SCAN", "program": "our DFT code", "energy_above_hull_meV_per_atom": 8, "magnetic_order": "ferromagnetic"}, "run_times": {"this_property": ["Our DFT code, r²SCAN single point with Bader charges (12 atoms, 750 k-points, spin-polarised): 64 s on 16 vCPUs (AMD EPYC)."]}}